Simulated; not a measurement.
{"series": "Ions by the loss of L from NbF5L (L neutral), in the gas", "what_changes": "the ligand L", "about": "These values are gathered from the members' own records, and the series may have further members that aren't given here. A pair of members is compared in the methods that have both. The methods disagree on it if two put it in opposite orders, each by more than any stated margin, and it's otherwise too close to tell if one is within that margin. Signs are counted likewise. A percentage is null where the mean size is within the margin. Agreement between methods doesn't show that they're right.", "quantities": [{"quantity": "the threshold at 0 K of dissociative ionisation, in eV", "methods_and_checks": ["A threshold is the least energy that an electron has to bring for the parts at rest, with no barrier or resonance calculated, and a negative one means that the step gives out energy. Single points in PySCF, in a triple-zeta basis with diffuse functions (quadruple zeta for CCSD(T)), on ωB97X-D3(BJ) structures, with a shared spin–orbit shift and, unless the value is vertical, zero-point energy. A member may never have been made. Each ion has the lowest form that any start reached. Other isomers weren't searched for, and may lie lower. The check that follows covers only the members that are marked as within it. On 16 measured thresholds of dissociative ionisation (of halomethanes, three hydrides and three carbonyls), ωB97M-V is off by a mean of 0.25 eV (2.1%), which passes the limit of 3% that was set beforehand, as do its trends."], "members": [{"member": "e⁻ + NbF5(C2H4) → NbF5⁺ + C2H4 + 2 e⁻ (L = C2H4, ethylene)", "ωB97M-V": 13.59, "PBE0-D3(BJ)": 13.46, "r²SCAN-D4": 13.57, "B2GP-PLYP-D3(BJ)": 13.61}, {"member": "e⁻ + NbF5(CO) → NbF5⁺ + CO + 2 e⁻ (L = CO, carbonyl)", "ωB97M-V": 13.54, "PBE0-D3(BJ)": 13.46, "r²SCAN-D4": 13.55, "B2GP-PLYP-D3(BJ)": 13.6}, {"member": "e⁻ + NbF5(PH3) → NbF5⁺ + PH3 + 2 e⁻ (L = PH3, phosphine)", "ωB97M-V": 13.68, "PBE0-D3(BJ)": 13.62, "r²SCAN-D4": 13.68, "B2GP-PLYP-D3(BJ)": 13.81, "CCSD(T)": 13.8}, {"member": "e⁻ + NbF5(PMe3) → NbF5⁺ + PMe3 + 2 e⁻ (L = PMe3, trimethylphosphine)", "ωB97M-V": 14.36, "PBE0-D3(BJ)": 14.32, "r²SCAN-D4": 14.36, "B2GP-PLYP-D3(BJ)": 14.5}, {"member": "e⁻ + NbF5(AsH3) → NbF5⁺ + AsH3 + 2 e⁻ (L = AsH3, arsine)", "ωB97M-V": 13.58, "PBE0-D3(BJ)": 13.51, "r²SCAN-D4": 13.55, "B2GP-PLYP-D3(BJ)": 13.72, "CCSD(T)": 13.67}, {"member": "e⁻ + NbF5(NH3) → NbF5⁺ + NH3 + 2 e⁻ (L = NH3, ammine)", "ωB97M-V": 14.41, "PBE0-D3(BJ)": 14.28, "r²SCAN-D4": 14.37, "B2GP-PLYP-D3(BJ)": 14.45, "CCSD(T)": 14.51}, {"member": "e⁻ + NbF5(NHMe2) → NbF5⁺ + HNMe2 + 2 e⁻ (L = NHMe2, dimethylamine)", "ωB97M-V": 14.61, "PBE0-D3(BJ)": 14.44, "r²SCAN-D4": 14.55, "B2GP-PLYP-D3(BJ)": 14.68}, {"member": "e⁻ + NbF5(NMe3) → NbF5⁺ + NMe3 + 2 e⁻ (L = NMe3, trimethylamine)", "ωB97M-V": 14.55, "PBE0-D3(BJ)": 14.33, "r²SCAN-D4": 14.45, "B2GP-PLYP-D3(BJ)": 14.63}, {"member": "e⁻ + NbF5(py) → NbF5⁺ + pyridine + 2 e⁻ (L = py, pyridine)", "ωB97M-V": 14.54, "PBE0-D3(BJ)": 14.39, "r²SCAN-D4": 14.49, "B2GP-PLYP-D3(BJ)": 14.62}, {"member": "e⁻ + NbF5(NCMe) → NbF5⁺ + MeCN + 2 e⁻ (L = NCMe, acetonitrile)", "ωB97M-V": 14.08, "PBE0-D3(BJ)": 13.96, "r²SCAN-D4": 14.05, "B2GP-PLYP-D3(BJ)": 14.14}, {"member": "e⁻ + NbF5(OH2) → NbF5⁺ + H2O + 2 e⁻ (L = OH2, aqua)", "ωB97M-V": 14.03, "PBE0-D3(BJ)": 13.87, "r²SCAN-D4": 13.99, "B2GP-PLYP-D3(BJ)": 14.04, "CCSD(T)": 14.1}, {"member": "e⁻ + NbF5(OMe2) → NbF5⁺ + Me2O + 2 e⁻ (L = OMe2, dimethyl ether)", "ωB97M-V": 14.24, "PBE0-D3(BJ)": 14.03, "r²SCAN-D4": 14.17, "B2GP-PLYP-D3(BJ)": 14.29}, {"member": "e⁻ + NbF5(thf) → NbF5⁺ + THF + 2 e⁻ (L = thf, tetrahydrofuran)", "ωB97M-V": 14.41, "PBE0-D3(BJ)": 14.21, "r²SCAN-D4": 14.34, "B2GP-PLYP-D3(BJ)": 14.48}, {"member": "e⁻ + NbF5(SMe2) → NbF5⁺ + Me2S + 2 e⁻ (L = SMe2, dimethyl sulfide)", "ωB97M-V": 14.12, "PBE0-D3(BJ)": 14.01, "r²SCAN-D4": 14.11, "B2GP-PLYP-D3(BJ)": 14.21}], "agreement": {"margin": 0.05, "all methods": {"on_each_member's_sign": {"agree": 14, "disagree": 0}, "on_each_pair's_order": {"agree": 77, "disagree": 0, "too_close_to_tell": 14}}, "PBE0-D3(BJ) against ωB97M-V": {"on_each_member's_sign": {"agree": 14, "disagree": 0}, "on_each_pair's_order": {"agree": 78, "disagree": 0, "too_close_to_tell": 13}, "mean_difference": -0.132, "mean_absolute_difference_as_percent_of_the_mean_size": 0.9, "mean_absolute_difference_in_changes_between_members_as_percent_of_their_mean_size": 14.9}, "r²SCAN-D4 against ωB97M-V": {"on_each_member's_sign": {"agree": 14, "disagree": 0}, "on_each_pair's_order": {"agree": 82, "disagree": 0, "too_close_to_tell": 9}, "mean_difference": -0.0364, "mean_absolute_difference_as_percent_of_the_mean_size": 0.3, "mean_absolute_difference_in_changes_between_members_as_percent_of_their_mean_size": 8.2}, "B2GP-PLYP-D3(BJ) against ωB97M-V": {"on_each_member's_sign": {"agree": 14, "disagree": 0}, "on_each_pair's_order": {"agree": 81, "disagree": 0, "too_close_to_tell": 10}, "mean_difference": 0.0743, "mean_absolute_difference_as_percent_of_the_mean_size": 0.5, "mean_absolute_difference_in_changes_between_members_as_percent_of_their_mean_size": 10.4}, "CCSD(T) against ωB97M-V": {"on_each_member's_sign": {"agree": 4, "disagree": 0}, "on_each_pair's_order": {"agree": 6, "disagree": 0}, "mean_difference": 0.095, "mean_absolute_difference_as_percent_of_the_mean_size": 0.7, "mean_absolute_difference_in_changes_between_members_as_percent_of_their_mean_size": 5.6}}}, {"quantity": "the threshold at 0 K of dissociative attachment, with the electron on what remains, in eV", "methods_and_checks": ["A threshold is the least energy that an electron has to bring for the parts at rest, with no barrier or resonance calculated, and a negative one means that the step gives out energy. Single points in PySCF, in a triple-zeta basis with diffuse functions (quadruple zeta for CCSD(T)), on ωB97X-D3(BJ) structures, with a shared spin–orbit shift and, unless the value is vertical, zero-point energy. A member may never have been made. Each ion has the lowest form that any start reached. Other isomers weren't searched for, and may lie lower. Thresholds of attachment aren't checked against measurements."], "members": [{"member": "e⁻ + NbF5(C2H4) → NbF5⁻ + C2H4 (L = C2H4, ethylene)", "ωB97M-V": -1.59, "PBE0-D3(BJ)": -1.48, "r²SCAN-D4": -1.18, "B2GP-PLYP-D3(BJ)": -1.47}, {"member": "e⁻ + NbF5(CO) → NbF5⁻ + CO (L = CO, carbonyl)", "ωB97M-V": -1.64, "PBE0-D3(BJ)": -1.48, "r²SCAN-D4": -1.2, "B2GP-PLYP-D3(BJ)": -1.49}, {"member": "e⁻ + NbF5(PH3) → NbF5⁻ + PH3 (L = PH3, phosphine)", "ωB97M-V": -1.5, "PBE0-D3(BJ)": -1.31, "r²SCAN-D4": -1.07, "B2GP-PLYP-D3(BJ)": -1.27, "CCSD(T)": -1.38}, {"member": "e⁻ + NbF5(PMe3) → NbF5⁻ + PMe3 (L = PMe3, trimethylphosphine)", "ωB97M-V": -0.82, "PBE0-D3(BJ)": -0.62, "r²SCAN-D4": -0.39, "B2GP-PLYP-D3(BJ)": -0.59}, {"member": "e⁻ + NbF5(AsH3) → NbF5⁻ + AsH3 (L = AsH3, arsine)", "ωB97M-V": -1.6, "PBE0-D3(BJ)": -1.43, "r²SCAN-D4": -1.19, "B2GP-PLYP-D3(BJ)": -1.37, "CCSD(T)": -1.51}, {"member": "e⁻ + NbF5(NH3) → NbF5⁻ + NH3 (L = NH3, ammine)", "ωB97M-V": -0.77, "PBE0-D3(BJ)": -0.65, "r²SCAN-D4": -0.37, "B2GP-PLYP-D3(BJ)": -0.64, "CCSD(T)": -0.67}, {"member": "e⁻ + NbF5(NHMe2) → NbF5⁻ + HNMe2 (L = NHMe2, dimethylamine)", "ωB97M-V": -0.56, "PBE0-D3(BJ)": -0.5, "r²SCAN-D4": -0.19, "B2GP-PLYP-D3(BJ)": -0.4}, {"member": "e⁻ + NbF5(NMe3) → NbF5⁻ + NMe3 (L = NMe3, trimethylamine)", "ωB97M-V": -0.63, "PBE0-D3(BJ)": -0.61, "r²SCAN-D4": -0.29, "B2GP-PLYP-D3(BJ)": -0.46}, {"member": "e⁻ + NbF5(py) → NbF5⁻ + pyridine (L = py, pyridine)", "ωB97M-V": -0.64, "PBE0-D3(BJ)": -0.55, "r²SCAN-D4": -0.25, "B2GP-PLYP-D3(BJ)": -0.46}, {"member": "e⁻ + NbF5(NCMe) → NbF5⁻ + MeCN (L = NCMe, acetonitrile)", "ωB97M-V": -1.1, "PBE0-D3(BJ)": -0.98, "r²SCAN-D4": -0.69, "B2GP-PLYP-D3(BJ)": -0.95}, {"member": "e⁻ + NbF5(OH2) → NbF5⁻ + H2O (L = OH2, aqua)", "ωB97M-V": -1.15, "PBE0-D3(BJ)": -1.07, "r²SCAN-D4": -0.75, "B2GP-PLYP-D3(BJ)": -1.05, "CCSD(T)": -1.08}, {"member": "e⁻ + NbF5(OMe2) → NbF5⁻ + Me2O (L = OMe2, dimethyl ether)", "ωB97M-V": -0.94, "PBE0-D3(BJ)": -0.91, "r²SCAN-D4": -0.58, "B2GP-PLYP-D3(BJ)": -0.8}, {"member": "e⁻ + NbF5(thf) → NbF5⁻ + THF (L = thf, tetrahydrofuran)", "ωB97M-V": -0.76, "PBE0-D3(BJ)": -0.73, "r²SCAN-D4": -0.4, "B2GP-PLYP-D3(BJ)": -0.61}, {"member": "e⁻ + NbF5(SMe2) → NbF5⁻ + Me2S (L = SMe2, dimethyl sulfide)", "ωB97M-V": -1.06, "PBE0-D3(BJ)": -0.93, "r²SCAN-D4": -0.63, "B2GP-PLYP-D3(BJ)": -0.88}], "agreement": {"margin": 0.05, "all methods": {"on_each_member's_sign": {"agree": 14, "disagree": 0}, "on_each_pair's_order": {"agree": 78, "disagree": 1, "too_close_to_tell": 12}}, "PBE0-D3(BJ) against ωB97M-V": {"on_each_member's_sign": {"agree": 14, "disagree": 0}, "on_each_pair's_order": {"agree": 78, "disagree": 1, "too_close_to_tell": 12}, "mean_difference": 0.108, "mean_absolute_difference_as_percent_of_the_mean_size": 10.2, "mean_absolute_difference_in_changes_between_members_as_percent_of_their_mean_size": 15.5}, "r²SCAN-D4 against ωB97M-V": {"on_each_member's_sign": {"agree": 14, "disagree": 0}, "on_each_pair's_order": {"agree": 81, "disagree": 0, "too_close_to_tell": 10}, "mean_difference": 0.399, "mean_absolute_difference_as_percent_of_the_mean_size": 37.8, "mean_absolute_difference_in_changes_between_members_as_percent_of_their_mean_size": 7.9}, "B2GP-PLYP-D3(BJ) against ωB97M-V": {"on_each_member's_sign": {"agree": 14, "disagree": 0}, "on_each_pair's_order": {"agree": 82, "disagree": 0, "too_close_to_tell": 9}, "mean_difference": 0.166, "mean_absolute_difference_as_percent_of_the_mean_size": 15.7, "mean_absolute_difference_in_changes_between_members_as_percent_of_their_mean_size": 10.4}, "CCSD(T) against ωB97M-V": {"on_each_member's_sign": {"agree": 4, "disagree": 0}, "on_each_pair's_order": {"agree": 6, "disagree": 0}, "mean_difference": 0.095, "mean_absolute_difference_as_percent_of_the_mean_size": 7.6, "mean_absolute_difference_in_changes_between_members_as_percent_of_their_mean_size": 5.6}}}]}